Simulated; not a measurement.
{"formula": "CsLiNpCl6", "space_group": "P-31c", "property": "Bader charges", "method": {"name": "r²SCAN+U (U = 1 eV on Np), with Bader's analysis of the density", "program": "our DFT code", "known_error": "In our tests on over 100 crystals, our DFT code's and VASP's mean charges of an element differed by 0.01 e in the median, and by about 0.3 e at most, in perchlorates, where our DFT code's match a calculation with all the electrons."}, "notes": ["A Bader charge is not an oxidation state: in a salt it's usually smaller, and in an alloy it also counts how the atoms share the space.", "Our own script averages the atoms' charges, and gives any maximum of the density on a bond between two like atoms of a non-metal or metalloid to those atoms.", "The values leave out spin–orbit coupling.", "The remaining notes are on the crystal's structure and ground state.", "The ground state's moments on neptunium are the spins alone, without the orbital moments that spin–orbit coupling brings. The real moments on neptunium, and their order, may be quite different, or they may vanish.", "With spin–orbit coupling a gap in r²SCAN+U is usually too narrow, so it needn't be nearer the real one than the gap without.", "r²SCAN+U can choose the wrong magnetic order, or give one to a crystal that really has none."], "caution": "The crystal's structure or ground state is in some doubt; see the notes after the results.", "structure": {"cell": {"a": 6.747, "c": 15.76}, "sites": [["Cs", "2b", 0, 0, 0], ["Li", "2c", "1/3", "2/3", 0.25], ["Np", "2d", "2/3", "1/3", 0.25], ["Cl", "12i", -0.0021, 0.3665, 0.6554]], "relaxed_in": "r²SCAN+U (U = 1 eV on Np)", "starting_structure": "a calculated one from the Alexandria database"}, "values": {"mean_charges_e": {"Cs": 0.91, "Li": 0.92, "Np": 2.37, "Cl": -0.7}, "mean_basin_volumes_Å3": {"Cs": 39.4, "Li": 3.8, "Np": 18.4, "Cl": 34.8}}, "ground_state": {"method": "r²SCAN+U", "program": "our DFT code", "energy_above_hull_meV_per_atom": 11, "magnetic_order": "ferromagnetic", "kind_of_order_is_decided_in_this_method": false}, "notes_on_the_results": {"notes": ["The basins leave out 13% of the cell, where the density is under 0.001 electrons per bohr³.", "The remaining notes are on the crystal's structure and ground state.", "The magnetic order is undecided, since the lowest states are too close to rank with confidence."]}, "run_times": {"this_property": ["Our DFT code, r²SCAN+U single point with Bader charges (18 atoms, 75 k-points, spin-polarised): 20 s on 16 vCPUs (AMD EPYC)."]}}